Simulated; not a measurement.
{"property": "formation energy and charge levels of a defect in a 2D semiconductor or insulator", "host": "monolayer HfS₂ (1T)", "formula": "HfS2", "defect": "Cl on a site of S beside a vacancy on a site of S in the same plane of atoms", "symbol": "Cl_S–v_S", "series": ["Atoms on a site of S, beside a vacancy on a site of S in the same plane of atoms, in monolayer HfS₂, with what is put in changing", "Monolayers with Cl on the site of an anion beside a vacancy on the site of an anion in the same plane of atoms, with the host changing"], "method": "Plane-wave PAW DFT in our DFT code, on a free-standing monolayer that repeats only in its plane, with no symmetry and no vibrations. r²SCAN+rVV10 made 61 rough relaxations in a cell of 36 sites at one k-point, from different sites, remade bonds, random moves and net spins, and from the lowest neutral shapes among 120 relaxations in a learned potential. The search had no starts from the learned potential PET-MAD. In 3,051 other cases its starts gave a neutral form over 0.1 eV (4% of a typical gap) below the other first starts' in 1.0%, and such a form of another defect in 2.4%. That test covered only neutral states. r²SCAN+rVV10 relaxed the lowest few at each charge in the main cell of 108 sites at Γ, and HSE06, which has no dispersion here, relaxed the lowest few of those, and each charge's shape at the next. r²SCAN+rVV10 also tried HSE06's lowest. rev-vdW-DF2 relaxed only r²SCAN+rVV10's lowest, or failing that HSE06's. Each of these three functionals has its own lattice, which is held. Forces were brought under 0.025 eV/Å. The charges from −2 to +2 were tried. The screened hybrid is a single point on HSE06's structure. It is r²SCAN with a share of exact exchange that follows the sheet's calculated screening, from 10% at short range to 100% at long range. Spin–orbit coupling is only in the values that name it, which are single points with any moment along the normal. Each listed charge's lowest state in the main cell was tested by our DFT code's search for lower electronic states. A charged cell is corrected to a lone defect by our own form of the dielectric-slab correction (after Komsa and others, Phys. Rev. X 4, 031044), with r²SCAN+rVV10's static polarisabilities and the far atoms' potentials.", "lab_check_and_known_error": "This kind missed its lab check for levels, sites and ionisation energies, and passed it for the type of doping. The levels were measured by tunnelling in Mo and W dichalcogenides on substrates, while these sheets are free, and are themselves uncertain by 0.1 to 0.35 eV. With spin–orbit shifts added, HSE06's one-electron levels missed 21 measured depths by 0.30 eV on average (14% of the gap, against a mark of 10%), mostly by being shallower, and ordered 87% of clearly different pairs rightly. Its charge transition levels missed 12 by 0.29 eV (15%), the screened hybrid's by 0.27 (14%), and both ordered only 55% rightly. HSE06 had the measured type of doping in 24 of 26 cases, and the site, shape or spin in 10 of 14, some of them measured on thicker crystals, and two hosts' ionisation energies missed by 3% on average. Before doubtful measurements were set aside those were 25 of 29, 10 of 15 and, for three hosts, 6%. No formation energy was checked against a measurement. In r²SCAN+rVV10, and mostly in Mo and W dichalcogenides, a cell about twice as large moved formation energies and levels by 0.02 eV on average (under 1% of the mean energy or gap), though a shallow carrier's can move by 0.2. In that functional VASP repeated 49 formation energies to 0.02 eV on average (0.7% of their mean size), and 99 levels to under 0.01 eV (0.3% of the gap). In 59 cases from across this kind, a search with three times the starts found an HSE06 state that was over 0.1 eV lower (4% of a typical gap) at 10 of 195 charges, by up to 0.85 eV, though at none in a Mo or W dichalcogenide.", "definitions": "A defect counts as named while its guests stay near their sites and no other atom leaves its own by most of a bond. Other defects of the same atoms, such as swaps, weren't searched in full. Charge transition levels are thermodynamic, between the lowest shapes and spins found at each charge, and include the weakly screened energy of charging a sheet in vacuum. Of the band gaps, only the screened hybrid's and G₀W₀'s have that energy too, so a level just beyond another method's edge (a negative depth) can be inside a free sheet's gap. The screened hybrid's depths can be a few tenths of an eV too large, as its gap is mostly wider than G₀W₀'s and lacks spin–orbit coupling. A substrate or a dielectric would narrow the gap, and make donors and acceptors shallower. A carrier spreads over the cell if its mean weight on the outer half of the atoms is over 60% of that on all. A charge that is only such a carrier isn't counted, and a method that doesn't hold a charge has no value for its levels. A defect that is positive at mid-gap acts as a donor, and one that is negative as an acceptor, while a neutral one may still be a deep trap. There two charges are given where a level lies within 0.1 eV, and a neutral defect's spread carrier counts as given up. The screening length is 2π times the in-plane polarisability. One-electron levels are Kohn–Sham eigenvalues above that method's valence band, aligned by the far atoms with no charge correction. They're among the ten bands on either side of the last filled one, less those that spread over the cell. Without spin or spin–orbit coupling each holds two electrons. HSE06's solid reservoirs have r²SCAN+rVV10's cells, which are scaled to its own minimum unless they hold layers, chains or molecules. In a limit that is rich in one of the host's elements, the monolayer sets the other's, and no further compound is considered. A method in which the monolayer is unstable against its elements has no such limits. Heights count from the bent sheet, and nearest atoms are in Å from the defect's middle, with z along the normal. Moments are Hirshfeld's. A small v is a vacancy.", "notes": ["Cl_S–v_S(+1) is counted, in r²SCAN+rVV10 and the runs that start from it, with a net spin of 0 μB.", "Cl_S–v_S(+1) has another spin within 0.05 eV in HSE06, so its spin is undecided.", "Cl_S–v_S(0) is counted, in r²SCAN+rVV10 and the runs that start from it, with a net spin of 1 μB.", "Cl_S–v_S(0) has another spin within 0.05 eV in HSE06, so its spin is undecided.", "At the charge -1, r²SCAN+rVV10 didn't hold a further electron at the defect.", "At the charge -2, r²SCAN+rVV10 didn't hold a further electron at the defect.", "The charge +3 wasn't tried, and may be stable too."], "host_values": {"lattice_constants_Å": {"HSE06": [3.649], "r²SCAN+rVV10": [3.633], "rev-vdW-DF2": [3.629]}, "bonds_in_HSE06_Å": {"Hf–S": [2.55]}, "band_gap_eV": {"HSE06": 2.18, "screened hybrid": 3.05, "r²SCAN+rVV10": 1.63, "rev-vdW-DF2": 1.22, "r²SCAN+rVV10 with spin–orbit coupling": 1.56, "G₀W₀ from r²SCAN, on HSE06's structure": 3.04}, "valence_band_from_the_vacuum_eV": {"HSE06": -7.06, "screened hybrid": -7.5, "r²SCAN+rVV10": -6.71, "rev-vdW-DF2": -6.52, "r²SCAN+rVV10 with spin–orbit coupling": -6.64}, "static_screening_length_in_r²SCAN+rVV10_Å": 101.8, "carriers_trapped_by_the_perfect_sheet": {"about": "In the same cells and methods, the sheet with no defect was searched for a pair of holes or of electrons that traps itself, from joined atoms and broken bonds, and in HSE06 for a single carrier, from a few distortions. A positive depth means that they are lower trapped than in the band, and a negative one that the state is metastable. No barrier to trapping was calculated, and none of this was checked against a measurement.", "states": [{"carriers": "two holes", "structure_in_HSE06": "Of the host's atoms, these have drawn together: S–S from 3.65 to 2.09 Å. Of the host's atoms, these have drawn apart: Hf–S from 2.55 to 3.66 Å (×2). The sheet bends by 0.2 Å across the cell.", "transition": "(+2/0)", "above_the_valence_band_eV": {"HSE06": -0.27, "screened hybrid": 0.06, "r²SCAN+rVV10": -0.7}}]}, "formation_energy_eV_per_formula_unit": {"HSE06": -5.32, "r²SCAN+rVV10": -5.21, "rev-vdW-DF2": -4.72}}, "formation_energy_when_neutral_eV": {"caution": "Some of these results are doubtful; see the notes after them.", "from Cl₂ gas and α-S": {"HSE06": 4.41, "r²SCAN+rVV10": 3.91, "rev-vdW-DF2": 3.16}, "on the two limits": "They are lower bounds, since a guest's own compounds with the host's elements may form first, which can raise them by several eV.", "Hf-rich, with Cl from Cl₂ gas": {"HSE06": -0.9, "r²SCAN+rVV10": -1.29, "rev-vdW-DF2": -1.55}, "S-rich, with Cl from Cl₂ gas": {"HSE06": 4.41, "r²SCAN+rVV10": 3.91, "rev-vdW-DF2": 3.16}, "notes_on_the_results": {"caution": ["A carrier spreads over the cell, so this value depends on the cell's size. In r²SCAN+rVV10 it moves by +0.30 eV from Γ to the zone's boundary. At the charge 0, r²SCAN+rVV10 has another shape or spin than HSE06, and rev-vdW-DF2 starts from that."]}}, "energy_to_part_it_into_its_two_neutral_defects_eV": {"HSE06": -0.21, "r²SCAN+rVV10": -0.24, "rev-vdW-DF2": -0.21}, "charge_with_the_Fermi_level_at_mid_gap": {"HSE06": "+2", "screened hybrid": "+2", "r²SCAN+rVV10": "+2", "rev-vdW-DF2": "+2 or +1"}, "charges_stable_within_the_gap": {"HSE06": [2, 1, 0], "screened hybrid": [2, 1, 0]}, "charge_transition_levels": [{"transition": "(+2/+1)", "caution": "Some of these results are doubtful; see the notes after them.", "from_the_vacuum_eV": {"HSE06": -5.49, "screened hybrid": -5.46, "r²SCAN+rVV10": -5.66, "rev-vdW-DF2": -5.88, "r²SCAN+rVV10 with spin–orbit coupling": -5.66}, "above_the_valence_band_eV": {"HSE06": 1.57, "screened hybrid": 2.04, "r²SCAN+rVV10": 1.04, "rev-vdW-DF2": 0.64, "r²SCAN+rVV10 with spin–orbit coupling": 0.98}, "below_the_conduction_band_eV": {"HSE06": 0.61, "screened hybrid": 1.02, "r²SCAN+rVV10": 0.58, "rev-vdW-DF2": 0.58, "r²SCAN+rVV10 with spin–orbit coupling": 0.58}, "notes_on_the_results": {"caution": ["A carrier spreads over the cell, so this is a shallow, band-like level whose depth is mostly set by the cell's size, above all in the screened hybrid. In r²SCAN+rVV10 it moves by +0.09 eV from Γ to the zone's boundary. At the charge +1, r²SCAN+rVV10 has another shape or spin than HSE06, and rev-vdW-DF2 starts from that."]}}, {"transition": "(+1/0)", "caution": "Some of these results are doubtful; see the notes after them.", "from_the_vacuum_eV": {"HSE06": -5.14, "screened hybrid": -5.11, "r²SCAN+rVV10": -5.32, "rev-vdW-DF2": -5.52, "r²SCAN+rVV10 with spin–orbit coupling": -5.31}, "above_the_valence_band_eV": {"HSE06": 1.92, "screened hybrid": 2.38, "r²SCAN+rVV10": 1.39, "rev-vdW-DF2": 1.0, "r²SCAN+rVV10 with spin–orbit coupling": 1.33}, "below_the_conduction_band_eV": {"HSE06": 0.27, "screened hybrid": 0.67, "r²SCAN+rVV10": 0.23, "rev-vdW-DF2": 0.22, "r²SCAN+rVV10 with spin–orbit coupling": 0.23}, "notes_on_the_results": {"caution": ["A carrier spreads over the cell, so this is a shallow, band-like level whose depth is mostly set by the cell's size, above all in the screened hybrid. In r²SCAN+rVV10 it moves by +0.02 eV from Γ to the zone's boundary. At the charge +1, r²SCAN+rVV10 has another shape or spin than HSE06, and rev-vdW-DF2 starts from that. At the charge 0, r²SCAN+rVV10 has another shape or spin than HSE06, and rev-vdW-DF2 starts from that."]}}], "agreement_of_the_methods": "HSE06, r²SCAN+rVV10 and rev-vdW-DF2 agree on the sign of the formation energy from the elements, and span 1.25 eV, or 28% of the largest. HSE06, screened hybrid, r²SCAN+rVV10 and rev-vdW-DF2 agree on its charge at mid-gap, though a level lies close to there. From the vacuum, the 4 functionals' (+2/+1) levels span 0.42 eV, or 19% of HSE06's gap. From the vacuum, the 4 functionals' (+1/0) levels span 0.41 eV, or 19% of HSE06's gap.", "states": [{"charge": 2, "method": "HSE06", "net_spin_μB": 1, "structure": "One Cl lies 0.13 Å sideways from a site of S, with 3 Hf at 2.67, 2.71 and 2.75 Å. A site of S is empty, and around it Hf–Hf is 3.80, 3.90 and 3.92 Å, against 3.65 Å in the perfect sheet. The two sites are 3.65 Å apart, in one plane of atoms. The sheet bends by 0.2 Å across the cell.", "largest_moments_μB": ["Hf 0.27", "Hf 0.20", "Hf 0.19"], "Bader_charges_e": ["Cl -0.72"], "one_electron_levels_in_the_gap_eV": {"HSE06": ["1.48: up, filled, 64% on Hf, 34% on S"], "r²SCAN+rVV10 with spin–orbit coupling": []}, "charge_correction_eV": 1.87, "nearest_atoms": ["Cl 0.87 -1.53 1.20", "Hf -0.98 -0.64 -0.51", "Hf 2.90 -0.51 -0.27", "Hf 0.97 -3.88 -0.23", "Hf 1.09 2.67 -0.38", "Hf -2.83 2.68 -0.38", "S -2.57 -1.51 1.20", "S 0.97 0.46 -1.64", "S 0.92 4.56 1.25", "S -4.39 1.55 1.24", "S -2.66 4.57 1.25", "S 2.76 -2.68 -1.56", "S 2.67 1.52 1.22", "S -0.83 -4.72 1.32", "S 4.53 -1.59 1.30", "S -0.88 -2.77 -1.66", "S 2.73 -4.73 1.32", "S -0.87 3.64 -1.63", "S -2.76 0.49 -1.71"], "next_states_found": [{"higher_by_eV": {"HSE06": 0.06}, "net_spin_μB": 1, "structure": "One Cl lies 0.05 Å inwards and 0.13 Å sideways from a site of S, with 3 Hf at 2.61 and 2.76 (×2) Å. A site of S is empty, and around it Hf–Hf is 4.13, 4.21 and 4.25 Å, against 3.65 Å in the perfect sheet. The two sites are 3.65 Å apart, in one plane of atoms. The sheet bends by 0.2 Å across the cell."}]}, {"charge": 1, "method": "HSE06", "net_spin_μB": 2, "structure": "One Cl lies 0.12 Å sideways from a site of S, with 3 Hf at 2.67, 2.71 and 2.75 Å. A site of S is empty, and around it Hf–Hf is 3.80, 3.89 and 3.92 Å, against 3.65 Å in the perfect sheet. The two sites are 3.65 Å apart, in one plane of atoms. The sheet bends by 0.2 Å across the cell.", "largest_moments_μB": ["Hf 0.28", "Hf 0.22", "Hf 0.22"], "Bader_charges_e": ["Cl -0.73"], "electrons_spread_over_the_cell": 1, "one_electron_levels_in_the_gap_eV": {"HSE06": ["1.43: up, filled, 64% on Hf, 35% on S"], "r²SCAN+rVV10 with spin–orbit coupling": []}, "charge_correction_eV": 0.5, "nearest_atoms": ["Cl 0.87 -1.54 1.23", "Hf -0.98 -0.64 -0.48", "Hf 2.90 -0.51 -0.24", "Hf 0.97 -3.88 -0.21", "Hf 1.08 2.66 -0.33", "Hf -2.83 2.68 -0.35", "S -2.58 -1.52 1.21", "S 0.97 0.47 -1.61", "S 0.92 4.58 1.27", "S -4.40 1.55 1.26", "S -2.67 4.58 1.27", "S 2.77 -2.67 -1.54", "S 2.68 1.52 1.25", "S -0.83 -4.72 1.33", "S 2.73 -4.73 1.34", "S 4.53 -1.59 1.32", "S -0.87 -2.76 -1.65", "S -0.86 3.64 -1.60", "S -2.76 0.49 -1.69"], "next_states_found": [{"higher_by_eV": {"HSE06": 0.0}, "net_spin_μB": 0, "structure": "One Cl lies 0.11 Å sideways from a site of S, with 3 Hf at 2.69 and 2.74 (×2) Å. A site of S is empty, and around it Hf–Hf is 3.51, 3.57 and 3.59 Å, against 3.65 Å in the perfect sheet. The two sites are 3.65 Å apart, in one plane of atoms. The sheet bends by 0.2 Å across the cell."}, {"higher_by_eV": {"HSE06": 0.04}, "net_spin_μB": 2, "structure": "One Cl lies 0.12 Å sideways from a site of S, with 3 Hf at 2.60, 2.76 and 2.78 Å. A site of S is empty, and around it Hf–Hf is 4.14, 4.20 and 4.24 Å, against 3.65 Å in the perfect sheet. The two sites are 3.66 Å apart, in one plane of atoms. The sheet bends by 0.2 Å across the cell."}]}, {"charge": 0, "method": "HSE06", "net_spin_μB": 3, "structure": "One Cl lies 0.12 Å sideways from a site of S, with 3 Hf at 2.67, 2.72 and 2.75 Å. A site of S is empty, and around it Hf–Hf is 3.80, 3.89 and 3.91 Å, against 3.65 Å in the perfect sheet. The two sites are 3.65 Å apart, in one plane of atoms. The sheet bends by 0.2 Å across the cell.", "largest_moments_μB": ["Hf 0.30", "Hf 0.24", "Hf 0.24", "Hf 0.07", "Hf 0.06", "Hf 0.06", "Hf 0.06"], "Bader_charges_e": ["Cl -0.74"], "electrons_spread_over_the_cell": 2, "one_electron_levels_in_the_gap_eV": {"HSE06": ["1.38: up, filled, 63% on Hf, 35% on S"], "r²SCAN+rVV10 with spin–orbit coupling": []}, "nearest_atoms": ["Cl 0.87 -1.54 1.24", "Hf -0.98 -0.64 -0.46", "Hf 2.91 -0.51 -0.23", "Hf 0.97 -3.88 -0.20", "Hf 1.08 2.67 -0.33", "Hf -2.83 2.68 -0.32", "S -2.58 -1.52 1.23", "S 0.97 0.47 -1.60", "S 0.93 4.58 1.29", "S -4.41 1.56 1.27", "S 2.76 -2.68 -1.53", "S -2.67 4.59 1.29", "S 2.69 1.53 1.26", "S -0.84 -4.72 1.33", "S 4.54 -1.59 1.33", "S 2.73 -4.74 1.35", "S -0.88 -2.75 -1.64", "S -0.87 3.64 -1.59", "S -2.76 0.49 -1.68"], "next_states_found": [{"higher_by_eV": {"HSE06": 0.02}, "net_spin_μB": 1, "structure": "One Cl lies 0.11 Å sideways from a site of S, with 3 Hf at 2.69, 2.73 and 2.75 Å. A site of S is empty, and around it Hf–Hf is 3.50, 3.57 and 3.59 Å, against 3.65 Å in the perfect sheet. The two sites are 3.65 Å apart, in one plane of atoms. The sheet bends by 0.2 Å across the cell."}, {"higher_by_eV": {"HSE06": 0.03}, "net_spin_μB": 1, "structure": "One Cl lies 0.11 Å sideways from a site of S, with 3 Hf at 2.60 and 2.76 (×2) Å. A site of S is empty, and around it Hf–Hf is 4.15, 4.21 and 4.25 Å, against 3.65 Å in the perfect sheet. The two sites are 3.65 Å apart, in one plane of atoms. The sheet bends by 0.2 Å across the cell."}]}], "lowest_neutral_shapes_of_the_search": [{"method": "r²SCAN+rVV10, roughly, in the small cell", "above_the_lowest_eV": 0.0, "net_spin_μB": 1, "structure": "One Cl lies 0.11 Å sideways from a site of S, with 3 Hf at 2.63, 2.72 and 2.75 Å. A site of S is empty, and around it Hf–Hf is 4.12, 4.23 and 4.26 Å, against 3.63 Å in the perfect sheet. The two sites are 3.62 Å apart, in one plane of atoms."}, {"method": "r²SCAN+rVV10, roughly, in the small cell", "above_the_lowest_eV": 0.07, "net_spin_μB": 3, "structure": "One Cl lies 0.10 Å sideways from a site of S, with 3 Hf at 2.68, 2.71 and 2.73 Å. A site of S is empty, and around it Hf–Hf is 3.86, 3.99 and 4.01 Å, against 3.63 Å in the perfect sheet. The two sites are 3.64 Å apart, in one plane of atoms."}], "run_times": ["r²SCAN+rVV10 single point in our DFT code (36 atoms): 14 s on 4 vCPUs (AMD EPYC).", "r²SCAN+rVV10 rough relaxations of the search, up to eight in turn, in our DFT code, 14 runs (35 atoms): 48 to 811 s each on 4 vCPUs (AMD EPYC 9755).", "relaxations with a learned potential, and not DFT (35 atoms): 6 s on one shared H100.", "r²SCAN+rVV10 single point in our DFT code, 5 runs (107 to 108 atoms): 43 to 223 s each on 16 vCPUs (AMD EPYC, AMD EPYC 9755, Intel Xeon 6975P-C).", "r²SCAN+rVV10 relaxation in our DFT code, 11 runs (107 atoms): 121 to 524 s each on 16 vCPUs (AMD EPYC 9755, Intel Xeon 6975P-C).", "HSE06 single point in our DFT code (108 atoms): 17 s on one H200.", "HSE06 relaxation in our DFT code, 9 runs (107 atoms): 14 to 35 s each on one H100.", "HSE06 search for a lower electronic state in our DFT code, 7 runs (107 atoms): 39 to 69 s each on one H100.", "r²SCAN+rVV10 search for a lower electronic state in our DFT code, 6 runs (107 atoms): 331 to 1,397 s each on 16 vCPUs (AMD EPYC 9755, Intel Xeon 6975P-C).", "screened hybrid single point in our DFT code (108 atoms): 38 s on one H200.", "screened hybrid single point with a search for a lower electronic state in our DFT code, 3 runs (107 atoms): 102 to 166 s each on one H100.", "rev-vdW-DF2 single point in our DFT code (108 atoms): 30 s on 16 vCPUs (AMD EPYC).", "rev-vdW-DF2 relaxation with a search for a lower electronic state in our DFT code, 3 runs (107 atoms): 130 to 302 s each on 16 vCPUs (AMD EPYC 9755, Intel Xeon 6975P-C).", "r²SCAN+rVV10 spin–orbit single point in our DFT code (108 atoms): 22 s on one H100.", "r²SCAN+rVV10 spin–orbit single point with a search for a lower electronic state in our DFT code, 3 runs (107 atoms): 20 to 40 s each on one H100."]}